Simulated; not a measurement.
{"formula": "LaMnGa4", "space_group": "Pmma", "property": "magnetic ground state among collinear orders", "method": {"name": "r²SCAN", "program": "dft", "known_error": "On metals of V to Ni other than oxides and halides in our tests, it told rightly whether a magnet has a net moment or is an antiferromagnet in 82 of 96, made strong magnets' net moments 14% too large on average, and gave moments to 13 of 22 that have no magnetic order. Its competing phases and elements may have used any of our builds. Put on one zero, their energies agreed within 0.13 meV per atom in nine of ten, but about one magnetic run in fifty ended in another state."}, "notes": ["The moments are spins alone, and a site's is that within a sphere whose radius is about 0.4 of its atom's shortest bond.", "Plain r²SCAN's moments in the antiferromagnetic metals that we tested were about right where the measured ones are large, but 1 to 2 μB too high where those are about 2 μB or less. Plain r²SCAN also gives moments, small or large, to many metals that have no magnetic order."], "caution": "Some of these results are doubtful; see the notes after them.", "values": {"magnetic_order": "antiferromagnetic", "kind_of_order_is_decided_in_this_method": true, "net_moment_μB_per_formula_unit": 0.0, "site_moments_μB": {"Mn": [2.91, -2.91]}, "list_of_orders": [{"order": "the ground state's order (spins opposed in none of the Mn–Mn pairs at 4.12 Å, all at 4.77 Å and all at 5.78 Å)", "energy_meV_per_magnetic_atom": -102}, {"order": "spins opposed in none of the Mn–Mn pairs at 4.12 Å, all at 4.77 Å and none at 5.78 Å", "energy_meV_per_magnetic_atom": -83}, {"order": "spins opposed in all of the Mn–Mn pairs at 4.12 Å, none at 4.77 Å and none at 5.78 Å", "energy_meV_per_magnetic_atom": -66}, {"order": "spins opposed in none of the Mn–Mn pairs at 4.12 Å, none at 4.77 Å and all at 5.78 Å", "energy_meV_per_magnetic_atom": -50}, {"order": "parallel spins", "energy_meV_per_magnetic_atom": 0}]}, "structure": {"cell": {"a": 7.694, "b": 4.177, "c": 7.119}, "sites": [["La", "2e", 0.25, 0, 0.3651], ["Mn", "2e", 0.25, 0, 0.799], ["Ga", "2a", 0, 0, 0], ["Ga", "2f", 0.25, 0.5, 0.038], ["Ga", "4j", 0.0709, 0.5, 0.6836]], "relaxed_in": "r²SCAN", "starting_structure": "a calculated one from the Alexandria database"}, "ground_state": {"method": "r²SCAN", "program": "dft", "energy_above_hull_meV_per_atom": 116}, "notes_on_the_results": {"notes": ["By their coarse meshes of k-points, the list's energies can be several meV off.", "Spins are parallel out to 4.18 Å, and opposed in all of the Mn–Mn pairs at 4.79 Å and in all at 5.74 Å. The spins form alternating (100) layers, 3.8 Å apart.", "This is the lowest state found from 18 collinear starts. The list's distances and energies, per Mn, are from rougher runs with fewer k-points, on the structure relaxed from parallel spins. With the two compared states relaxed and with the full k-points, this state lies 114 meV per Mn below parallel spins. The list leaves out further states, from −50 up."]}}